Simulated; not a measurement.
{"formula": "La6BiO12", "space_group": "R-3", "property": "orbital make-up of the electronic states", "method": {"name": "r²SCAN, with Löwdin's projections of the states", "program": "our DFT code", "known_error": "In our tests on 61 crystals, our DFT code and VASP agreed within 0.05 eV on a centre and 1 point on a share nine times in ten, but another choice of orbitals often changes a share by 10 to 60% of itself, and typically moves a centre by 0.1 eV, or by 0.3 for an early metal's d and 0.7 for a metal's p."}, "notes": ["Our DFT code projects the states on free atoms' orbitals, made orthogonal by Löwdin's method, and our own script averages over energy, so counts and shares are approximate.", "A shell's centre is the mean energy of the middle 80% of its filled states, over all its element's atoms, and its marks are the means around their 10% and 90% points. Its count includes its share of the bonds, so a formally empty shell has one too.", "What a shell has below the lowest energy that is counted, as in the 2s bands of N, O and F, is left out, so its count can be short.", "Energies are from the Fermi level, and states are counted down to −12 eV, or −17 for Bi 6s. A shell may have gaps between its marks, so its centre is a mean and needn't be a level. Weight in a distant band can pull a mark far out, and the centre too.", "Densities of states are of both spins, and are converged to about 5%, except beside narrow peaks and in dips. Those at the Fermi level are averaged over about 0.1 eV, so beside a steep edge they take in its tail.", "The rest of the states lies in shells that aren't named, such as most elements' outer s, or in no orbital, as between the atoms. Most metals' empty p shells aren't projected on, so their neighbours' counts and shares take in part of that weight.", "The d shell of La is wide enough to take in part of the neighbours' states, so its weight in the filled states and at the Fermi level can be too high.", "The f shell of La is empty in the free atom, so its count is mixed in from other states, and its weight in the filled states and at the Fermi level depends much on the projection.", "These states are calculated without spin–orbit coupling, which would split Bi 6p.", "The remaining notes are on the crystal's structure and ground state.", "Without a U, r²SCAN can turn an insulating oxide or halide with moments into a metal.", "r²SCAN can give a metal moments that are too large, or that the real one lacks, and can choose the wrong order."], "structure": {"cell": {"a": 10.46, "c": 9.962}, "sites": [["La", "18f", 0.0495, 0.2576, 0.652], ["Bi", "3a", 0, 0, 0], ["O", "18f", 0.0371, 0.2261, 0.4028], ["O", "18f", 0.0425, 0.1933, 0.8915]], "relaxed_in": "r²SCAN", "starting_structure": "a calculated one from the Alexandria database"}, "values": {"filled_shells": {"La 5d": {"electrons_per_atom": 1.1, "centre_eV": -1.78, "lower_mark_eV": -2.9, "upper_mark_eV": -0.8}, "La 4f": {"electrons_per_atom": 0.2, "centre_eV": -0.92, "lower_mark_eV": -2.1, "upper_mark_eV": -0.3}, "Bi 6s": {"electrons_per_atom": 1.0, "centre_eV": -8.05, "lower_mark_eV": -9.7, "upper_mark_eV": -8.0}, "Bi 6p": {"electrons_per_atom": 1.1, "centre_eV": -3.44, "lower_mark_eV": -3.6, "upper_mark_eV": -2.8}, "O 2p": {"electrons_per_atom": 4.8, "centre_eV": -1.29, "lower_mark_eV": -2.8, "upper_mark_eV": -0.4}}, "states_at_the_fermi_level_per_eV_per_atom": 0.51, "mean_states_per_eV_per_atom_in_ranges_from_the_fermi_level": {"−1.5 to 0 eV": 1.37, "−0.3 to 0 eV": 0.78, "0 to 0.3 eV": 0.18, "0 to 1.5 eV": 0.036}, "shares_at_the_fermi_level_percent": {"O 2p": 88, "La 4f": 5, "La 5d": 2, "the rest": 5}, "states_at_the_fermi_level_per_eV_per_atom_of_its_element": {"La 5d": 0.035, "La 4f": 0.082, "Bi 6s": 0.001, "Bi 6p": 0.003, "O 2p": 0.72}}, "ground_state": {"method": "r²SCAN", "program": "our DFT code", "energy_above_hull_meV_per_atom": 36, "magnetic_order": "ferromagnetic"}, "notes_on_the_results": {"notes": ["Within 1.5 eV of the Fermi level the density of states, per eV and atom and averaged over about 0.1 eV, is highest (1.84) at −0.60 eV. It stays above half of that from −2.28 to −0.18 eV. Within 1.5 eV of the Fermi level it is lowest (0.000) at +1.30 eV.", "The remaining notes are on the crystal's structure and ground state.", "The ground state's Fermi level lies less than 0.1 eV below a gap of about 2.4 eV, with 1 hole between them for every 19 atoms."]}, "run_times": {"this_property": ["Our DFT code, r²SCAN single point with density of states (19 atoms, 6×6×6 k-mesh, 10×10×10 k-mesh for the density of states, spin-polarised): 75 s on 16 vCPUs (AMD EPYC)."]}}